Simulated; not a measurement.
{"formula": "Pd(O2)Cl2", "space_group": "P-1", "property": "electric field gradients and quadrupole couplings", "method": {"name": "r²SCAN+rVV10", "program": "dft", "known_error": "In our tests on 74 crystals, none a known magnet or with a U, 83 quadrupole couplings lay typically 10% from the measured ones, but small ones can be far off, and in four salts with nearly degenerate d orbitals Fe's Mössbauer splittings were mostly 1.6 to 3 times too large."}, "notes": ["The gradients are for atoms at rest. Vzz is the tensor's principal value of largest size. A coupling is the size of eQVzz/h, for the isotope's tabulated quadrupole moment Q (Stone, IAEA, INDC(NDS)-0833, 2021).", "The gradients are those of the magnetic state, whose order, uneven filling of the orbitals or slight distortion can give a site a gradient or an asymmetry that the structure's symmetry forbids. Where it makes a site's atoms differ, the largest is given. An NQR line leaves out the hyperfine field of that order, which would split it.", "The remaining notes are on the crystal's structure and ground state.", "Where the moments lie on non-metals, the gap in r²SCAN+rVV10 can be far narrower than a hybrid functional's.", "r²SCAN+rVV10 can choose the wrong magnetic order, or give one to a crystal that really has none."], "values": {"sites": {"Pd": {"Vzz_1e21_V_per_m2": null}, "Cl": {"Vzz_1e21_V_per_m2": -19.4, "asymmetry": 0.21, "Vzz_axis": "at 90° to its shortest bond (to Pd)", "isotope": "35Cl", "quadrupole_coupling_size_MHz": 38.3, "highest_NQR_line_MHz": 19.3}, "O": {"Vzz_1e21_V_per_m2": 14.3, "asymmetry": 0.0, "isotope": "17O", "quadrupole_coupling_size_MHz": 8.82, "highest_NQR_line_MHz": 2.65}}}, "structure": {"cell": {"a": 3.36, "b": 3.776, "c": 8.948, "alpha": 80.76, "beta": 89.8, "gamma": 66.13}, "sites": [["Pd", "1a", 0, 0, 0], ["Cl", "2i", 0.4594, 0.0929, 0.8196], ["O", "2i", 0.1109, 0.8263, 0.5185]], "relaxed_in": "r²SCAN+rVV10", "starting_structure": "a calculated one from the Alexandria database"}, "ground_state": {"method": "r²SCAN+rVV10", "program": "dft", "energy_above_hull_meV_per_atom": 50, "magnetic_order": "antiferromagnetic"}, "notes_on_the_results": {"notes": ["In 10²¹ V/m², Vzz comes out as −23.6 (asymmetry 0.06) at Pd. That isn't given as a value, since it's what is left of large parts that cancel, on which our codes have disagreed.", "By Löwdin's projections, Cl's p orbital along the axis of Vzz holds 1.98 electrons, and the two across it 1.67 each on average. These counts move charge from anions to cations, so they compare only between sites with like neighbours, and to about 0.03 electron. In our tests such counts followed large changes of a gradient, but not always those of about 10%.", "The remaining notes are on the crystal's structure and ground state.", "The crystal's relaxation began in space group C2/m with 5 atoms in the primitive cell, and didn't keep that symmetry."]}, "run_times": {"this_property": ["r²SCAN+rVV10 single point with electric field gradients (10 atoms, 224 k-points, spin-polarised): 31 s on 16 vCPUs (Intel Xeon).", "r²SCAN+rVV10 single point (10 atoms, 224 k-points, spin-polarised): 30 s on 16 vCPUs (Intel Xeon).", "Together these used 16 vCPU-minutes."]}}